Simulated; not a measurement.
{"formula": "Ta3Mn2Fe", "space_group": "P4/mmm", "property": "optical response and colour of a metal", "method": {"name": "r²SCAN", "program": "dft", "known_error": "In our tests on 21 metals, its reflectance near 633 nm missed the measured one by 4 percentage points in the median, but by 19 to 28 in copper, TiN and AuAl₂, and in an earlier test by 38 in VN."}, "notes": ["The spectrum is that of independent particles, without local fields or spin–orbit coupling. The free electrons' damping isn't calculated, but taken as 0.1 eV. The transitions between bands are smeared by 0.1 eV, and their lifetimes, which would smooth peaks and dips, are left out.", "A reflectance is a flat surface's at normal incidence, and the colour is that of its mirror reflection in daylight. They and ε are means over polarisations. The film is free-standing and has that mean ε, and the sunlight is AM1.5G. The sphere is far smaller than the wavelength, and a value for a range is a mean over photon energy.", "These are the figures of the magnetic order that is given, and can change much with that order. The plasma energy and colour can be far off if the moments are false.", "The lowest plasmon is taken as the first energy at which ε₁ rises through zero with an ε₂ under 2, or under 5 if that zero is sharp. The strongest peak of energy loss can lie far higher. Over 8 eV ε₁ often grazes zero, so the plasmon can be many eV wide, and another zero could have counted. Its energy hasn't been tested against measurement.", "The remaining notes are on the crystal's structure and ground state.", "r²SCAN puts the magnetic metals Cr, Fe and Co too low in energy beside many of their compounds, so one that has been made can seem unstable, most of all where that element is among its competing phases.", "r²SCAN can give a metal moments that are too large, or that the real one lacks, and can choose the wrong order."], "caution": "The crystal's structure or ground state is in some doubt; see the notes after the results.", "structure": {"cell": {"a": 3.053, "c": 9.123}, "sites": [["Ta", "1a", 0, 0, 0], ["Ta", "2g", 0, 0, 0.3325], ["Mn", "2h", 0.5, 0.5, 0.1671], ["Fe", "1d", 0.5, 0.5, 0.5]], "relaxed_in": "r²SCAN", "starting_structure": "a calculated one from the Alexandria database"}, "values": {"unscreened_plasma_energy_of_free_electrons_eV": 3.99, "least_unscreened_plasma_energy_over_polarisations_eV": 3.89, "polarisation_of_plasmon_and_onset": "none, as they are those of the mean ε", "lowest_plasmon_eV": 22.23, "interband_onset_eV": null, "reflectance_percent": {"450 nm": 58, "550 nm": 57, "633 nm": 56, "650 nm": 56}, "permittivity_at_633_nm": {"ε1": 17, "ε2": 31}, "interband_ε2": {"0.5 eV": 28, "0.75 eV": 16, "1 eV": 18, "1.25 eV": 24, "1.5 eV": 29, "2 eV": 31, "3 eV": 27, "5 eV": 16}, "colour_CIELAB": {"L*": 80, "a*": -1, "b*": -1, "C*": 1}, "sunlight_absorbed_by_an_opaque_piece_percent": 44, "daylight_through_a_10_nm_film_percent": 12, "width_of_hyperbolic_range_eV": 0.0, "absorption_of_a_small_sphere_in_water_um2_per_um3": {"400 to 700 nm": 7.5, "700 to 1350 nm": 3.0}, "mean_interband_ε2_from_800_to_2500_nm": 21}, "ground_state": {"method": "r²SCAN", "program": "dft", "energy_above_hull_meV_per_atom": 26, "magnetic_order": "ferromagnetic", "kind_of_order_is_decided_in_this_method": false}, "notes_on_the_results": {"notes": ["The free electrons' plasma energy is 3.99 eV (4.0 across c and 3.9 along c). The mean ε₁ first rises through zero at 0.75 eV, but with an ε₂ of 19 that is too damped to count as a plasmon. The lowest zero that is sharp, or has little loss, is the plasmon at 22.23 eV.", "Up to 8 eV, the mean ε₂ of the transitions between bands has a local peak of 33 at 2.4 eV. It is already over 1 at 0.3 eV, the lowest energy that is looked at, so no onset is given. A clear window, in which it stays under 1 just above the plasmon, is looked for only where the plasmon lies under 5 eV.", "Between 0.5 and 5 eV, a small sphere of it in water absorbs with its most prominent peak at 0.74 eV, where its cross-section for each volume is 4.1 μm² per μm³ and ε is −0.07 + 16i for the polarisation that absorbs most. By 5 eV that cross-section has risen further, to 33. The sphere's plasmon needs ε₁ near −3.5 and a small ε₂.", "The remaining notes are on the crystal's structure and ground state.", "The magnetic order is undecided, since the lowest states are too close to rank with confidence."]}, "run_times": {"this_property": ["r²SCAN single point with independent-particle optics (6 atoms, 1,024 k-points, 101 bands, k·p interpolation between the k-points, spin-polarised): 2.5 min on 4 vCPUs (AMD EPYC)."]}}